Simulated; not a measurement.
{"formula": "Mn2Fe5SiB2", "space_group": "P4/mbm", "property": "electric field gradients and quadrupole couplings", "method": {"name": "r²SCAN", "program": "dft", "known_error": "In our tests on 74 crystals, none a known magnet or with a U, 83 quadrupole couplings lay typically 10% from the measured ones, but small ones can be far off, and in four salts with nearly degenerate d orbitals Fe's Mössbauer splittings were mostly 1.6 to 3 times too large."}, "notes": ["The gradients are for atoms at rest. Vzz is the tensor's principal value of largest size. A coupling is the size of eQVzz/h, for the isotope's tabulated quadrupole moment Q (Stone, IAEA, INDC(NDS)-0833, 2021). A site's number counts its element's sites in the structure's order.", "The gradients are those of the magnetic state, whose order, uneven filling of the orbitals or slight distortion can give a site a gradient or an asymmetry that the structure's symmetry forbids. Where it makes a site's atoms differ, the largest is given. An NQR line leaves out the hyperfine field of that order, which would split it.", "The remaining notes are on the crystal's structure and ground state.", "r²SCAN puts the magnetic metals Cr, Fe and Co too low in energy beside many of their compounds, so one that has been made can seem unstable, most of all where that element is among its competing phases.", "r²SCAN can give a metal moments that are too large, or that the real one lacks, and can choose the wrong order."], "caution": "Some of these results are doubtful; see the notes after them.", "values": {"sites": {"Mn": {"Vzz_1e21_V_per_m2": 3.05, "asymmetry": 0.38, "isotope": "55Mn", "quadrupole_coupling_size_MHz": 24.3, "highest_NQR_line_MHz": 7.11}, "Fe1": {"Vzz_1e21_V_per_m2": 0.28, "asymmetry": 0.35}, "Fe2": {"Vzz_1e21_V_per_m2": -3.47, "asymmetry": 0.17}, "Si": {"Vzz_1e21_V_per_m2": 1.3, "asymmetry": 0.0}, "B": {"Vzz_1e21_V_per_m2": -0.35, "asymmetry": 0.11, "Vzz_axis": "along c", "isotope": "11B", "quadrupole_coupling_size_MHz": 0.344, "highest_NQR_line_MHz": 0.172}}}, "structure": {"cell": {"a": 8.446, "c": 2.836}, "sites": [["Mn", "4g", 0.1718, 0.6718, 0], ["Fe", "2c", 0, 0.5, 0.5], ["Fe", "8j", 0.0698, 0.2103, 0.5], ["Si", "2a", 0, 0, 0], ["B", "4g", 0.3767, 0.8767, 0]], "relaxed_in": "r²SCAN", "starting_structure": "a calculated one from the Alexandria database"}, "ground_state": {"method": "r²SCAN", "program": "dft", "energy_above_hull_meV_per_atom": 123, "magnetic_order": "ferrimagnetic"}, "notes_on_the_results": {"notes": ["By Löwdin's projections, B's p orbital along the axis of Vzz holds 0.94 electrons, and the two across it 0.98 each on average. These counts move charge from anions to cations, so they compare only between sites with like neighbours, and to about 0.03 electron. In our tests an imbalance of under 0.2 electron followed the gradient poorly.", "At Mn, Fe1, Fe2 and Si, a coarser mesh of k-points may change the gradient by up to a quarter, or by 0.04 × 10²¹ V/m² where it is small."]}, "run_times": {"this_property": ["r²SCAN single point with electric field gradients, 2 runs (20 atoms, spin-polarised): 93 s (450 k-points) and 2.5 min (936 k-points) on 16 vCPUs (Intel Xeon).", "r²SCAN single point (20 atoms, 450 k-points, spin-polarised): 43 s on 16 vCPUs (AMD EPYC).", "Together these used 77 vCPU-minutes."]}}